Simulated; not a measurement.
{"material": "amorphous Mg₀.₇Al₀.₃O₁.₁₅ on 4H-SiC", "family": "amorphous insulators on GaN and silicon carbide", "design": {"channel": "4H-SiC", "host": "Mg", "guest": "Al", "share": 0.3, "nitrogen": 0}, "what": "one cell of amorphous Mg₀.₇Al₀.₃O₁.₁₅", "formula": "Al18Mg42O69", "method": "Quenched from the melt with the learned potential PET-MAD, which also gave the vibrations, and relaxed with its cell in r²SCAN (our DFT code). The gap with vibrations is from one snapshot, so its difference from the gap at rest is noisy. A gap is at Γ. It passes over one filled level for every 20 anions, and up to as many empty ones that are spread over fewer than ten atoms. The optical permittivity is from r²SCAN in VASP.", "check_against_measurements": {"summary": "Barriers for holes were compared with 18 photoemission values from three groups, mostly of simple oxides on GaN. A change of insulator within one group's values was 0.63 eV off, against 1.03 eV for predicting no change, but among the metal oxides alone it was hardly better than predicting no change. Barriers for electrons failed the same check (1.6 eV off, no better than no change), and oxynitrides, the interface's own dipole and the other properties are unchecked.", "properties": {"barrier for holes": {"bar": "missed, with an error in a change of 0.63 eV, where 0.5 was allowed and predicting no change gives 1.03", "least_change_taken_as_resolved": "0.65 eV"}}, "failed": {"barrier for electrons": "an error in a change of 1.63 eV, against a bar of 0.50 and 1.60 for predicting no change"}}, "known_limit": "Against 12 measured cases on GaN and SiC, ten of this method's conduction edges were within about 0.8 eV, as often high as low. MgO's was about 3 eV too low, and that of an oxide of Al and Ti 1.5 eV too high. So a change in the barrier for electrons between insulators was no better than predicting none.", "caveats": ["By our own rule, a cell is partly crystallised if its cations' strongest Bragg peak is over half a perfect crystal's. Glassy ones have 0.15 to 0.4 of it, and some lie between.", "The hybrid's gaps of these glasses can miss those of real films by about 2 eV either way. Silica's is 9.9 eV against a measured 8.9 (Afanas'ev and Stesmans, 2000), and MgO's barriers on GaN are 2.3 eV for holes and 0.1 for electrons, against a measured 1.2 and 2.8 (Supardan and colleagues, 2019)."], "quench_ps": 13.8, "partly_crystallised": false, "density_g_cm3": 2.968, "optical_permittivity_zz": 2.8, "gap_ev": {"r2scan": 3.37, "hse06": 4.359, "dielectric_dependent_pbe0": 6.098, "dielectric_dependent_pbe0_with_vibrations": 5.795}, "cations": {"Al": {"anions_around": 4.056, "median_bond_angstrom": 1.763}, "Mg": {"anions_around": 4.976, "median_bond_angstrom": 2.058}}, "largest_force_left_ev_angstrom": 0.04, "structure_from_learned_potential": {"lattice_angstrom": [[11.357, 0.0, 0.0], [0.0, 11.357, 0.0], [0.0, 0.0, 11.357]], "sites_fractional": [["O", 0.1109, 0.0991, 0.7676], ["Mg", 0.0589, 0.3818, 0.8442], ["O", 0.0187, 0.5378, 0.5599], ["Mg", 0.021, 0.119, 0.9652], ["O", 0.1647, 0.9419, 0.5143], ["O", 0.9307, 0.971, 0.9451], ["O", 0.8591, 0.1746, 0.6313], ["O", 0.8681, 0.4004, 0.2134], ["Al", 0.7159, 0.7244, 0.3765], ["Mg", 0.1088, 0.922, 0.671], ["O", 0.2539, 0.6932, 0.2136], ["O", 0.9375, 0.2406, 0.8619], ["O", 0.6789, 0.418, 0.3551], ["O", 0.6768, 0.8491, 0.0535], ["Mg", 0.6898, 0.6464, 0.6091], ["O", 0.2402, 0.8909, 0.7921], ["Mg", 0.4254, 0.3894, 0.208], ["O", 0.4694, 0.4375, 0.8452], ["Al", 0.8984, 0.8714, 0.8299], ["Mg", 0.5251, 0.1041, 0.8497], ["Al", 0.9286, 0.3156, 0.1006], ["Mg", 0.3147, 0.8654, 0.2517], ["Mg", 0.3161, 0.3299, 0.5143], ["Mg", 0.4074, 0.7457, 0.5449], ["Mg", 0.9475, 0.6347, 0.424], ["Al", 0.0999, 0.7195, 0.2451], ["O", 0.6019, 0.6635, 0.8948], ["Al", 0.1809, 0.4096, 0.062], ["Mg", 0.7851, 0.6452, 0.8859], ["Al", 0.2214, 0.0246, 0.8608], ["O", 0.33, 0.6472, 0.7717], ["O", 0.8764, 0.9924, 0.4286], ["O", 0.9604, 0.7282, 0.8577], ["O", 0.6797, 0.0464, 0.1721], ["Al", 0.0491, 0.3915, 0.5317], ["O", 0.34, 0.1218, 0.842], ["O", 0.4461, 0.9251, 0.5773], ["O", 0.0641, 0.3078, 0.6692], ["O", 0.1096, 0.1279, 0.3537], ["Al", 0.6276, 0.8182, 0.9086], ["Mg", 0.1214, 0.2943, 0.3003], ["O", 0.2597, 0.5347, 0.0153], ["O", 0.1032, 0.7393, 0.6534], ["O", 0.687, 0.9486, 0.6238], ["Mg", 0.5338, 0.6245, 0.0459], ["Mg", 0.9394, 0.5525, 0.1768], ["Mg", 0.1572, 0.7728, 0.4963], ["Mg", 0.1673, 0.7295, 0.8086], ["O", 0.5948, 0.6443, 0.4395], ["Mg", 0.0433, 0.6232, 0.968], ["O", 0.3094, 0.1493, 0.1435], ["O", 0.5226, 0.9087, 0.8312], ["O", 0.5814, 0.6627, 0.2042], ["O", 0.339, 0.0312, 0.3573], ["Mg", 0.4953, 0.9308, 0.4065], ["O", 0.4836, 0.3169, 0.5003], ["Mg", 0.2371, 0.5345, 0.347], ["O", 0.0375, 0.7745, 0.3776], ["O", 0.3046, 0.3905, 0.6793], ["Mg", 0.8012, 0.9946, 0.0594], ["Mg", 0.2063, 0.5719, 0.6398], ["O", 0.7021, 0.3568, 0.8677], ["Mg", 0.5031, 0.5943, 0.7643], ["Al", 0.5639, 0.3742, 0.9469], ["Mg", 0.3782, 0.8024, 0.8561], ["O", 0.8101, 0.5751, 0.7273], ["O", 0.8164, 0.6442, 0.2874], ["Mg", 0.0548, 0.8753, 0.0561], ["O", 0.5951, 0.4875, 0.6388], ["Al", 0.8156, 0.3471, 0.3481], ["O", 0.8014, 0.2345, 0.0554], ["O", 0.5447, 0.7299, 0.6606], ["O", 0.2407, 0.3833, 0.2011], ["O", 0.4621, 0.9547, 0.1937], ["O", 0.6599, 0.8622, 0.3225], ["O", 0.9455, 0.3291, 0.4344], ["O", 0.8029, 0.5974, 0.0546], ["O", 0.0056, 0.7047, 0.1203], ["Mg", 0.9739, 0.6288, 0.7032], ["O", 0.2112, 0.3249, 0.9304], ["O", 0.9409, 0.932, 0.6966], ["O", 0.5597, 0.4482, 0.0853], ["Mg", 0.7108, 0.103, 0.6852], ["Al", 0.6067, 0.908, 0.1791], ["Mg", 0.7275, 0.0328, 0.3467], ["O", 0.8062, 0.7297, 0.5066], ["Al", 0.2198, 0.0674, 0.4507], ["O", 0.2724, 0.6422, 0.4982], ["O", 0.5199, 0.2278, 0.9834], ["O", 0.2864, 0.1633, 0.5578], ["O", 0.4203, 0.5125, 0.333], ["Mg", 0.2965, 0.479, 0.8461], ["Mg", 0.554, 0.4727, 0.4632], ["Al", 0.485, 0.6543, 0.3224], ["O", 0.1771, 0.3857, 0.4409], ["Mg", 0.8313, 0.7535, 0.1387], ["O", 0.0678, 0.5673, 0.2962], ["Al", 0.5603, 0.8836, 0.6731], ["Al", 0.4173, 0.102, 0.24], ["Al", 0.9834, 0.1798, 0.7189], ["O", 0.0221, 0.4381, 0.0358], ["O", 0.7112, 0.1003, 0.8638], ["O", 0.4155, 0.7835, 0.37], ["Mg", 0.6325, 0.201, 0.1234], ["Al", 0.7817, 0.2284, 0.9028], ["Mg", 0.8382, 0.8949, 0.5636], ["O", 0.1072, 0.5427, 0.8075], ["Mg", 0.3386, 0.21, 0.9896], ["O", 0.1572, 0.0256, 0.9994], ["O", 0.1694, 0.7526, 0.9767], ["Mg", 0.907, 0.1556, 0.4604], ["Mg", 0.7328, 0.4296, 0.7189], ["O", 0.5499, 0.1801, 0.6946], ["Al", 0.2769, 0.6818, 0.0594], ["Mg", 0.9954, 0.9334, 0.3197], ["O", 0.5059, 0.2344, 0.2394], ["O", 0.4104, 0.7412, 0.0161], ["Mg", 0.4615, 0.1109, 0.5586], ["Mg", 0.2398, 0.2252, 0.7182], ["O", 0.7555, 0.8186, 0.8296], ["O", 0.7694, 0.2026, 0.3566], ["Mg", 0.6992, 0.5253, 0.1939], ["Mg", 0.5969, 0.2455, 0.3871], ["Mg", 0.1592, 0.0771, 0.1735], ["O", 0.9011, 0.9112, 0.1721], ["O", 0.0408, 0.214, 0.125], ["O", 0.1447, 0.9008, 0.2132], ["Mg", 0.4871, 0.3483, 0.6816], ["O", 0.5698, 0.0812, 0.4214]]}, "structure_after_r2scan": {"lattice_angstrom": [[11.161, 0.126, -0.009], [0.126, 11.391, -0.008], [-0.009, -0.008, 11.488]], "sites_fractional": [["O", 0.1138, 0.1012, 0.7544], ["Mg", 0.056, 0.3843, 0.8439], ["O", 0.9957, 0.5402, 0.555], ["Mg", 0.0353, 0.1268, 0.961], ["O", 0.1641, 0.9415, 0.5072], ["O", 0.9611, 0.9745, 0.9424], ["O", 0.8697, 0.1623, 0.621], ["O", 0.8577, 0.3973, 0.2128], ["Al", 0.6944, 0.7154, 0.3639], ["Mg", 0.1102, 0.9197, 0.663], ["O", 0.2504, 0.6917, 0.2141], ["O", 0.9379, 0.2428, 0.856], ["O", 0.6818, 0.4166, 0.368], ["O", 0.6463, 0.8213, 0.0677], ["Mg", 0.6851, 0.6504, 0.6068], ["O", 0.2394, 0.8918, 0.789], ["Mg", 0.4198, 0.3807, 0.2046], ["O", 0.4691, 0.4397, 0.8485], ["Al", 0.9124, 0.8739, 0.8343], ["Mg", 0.5302, 0.111, 0.8468], ["Al", 0.9215, 0.315, 0.0996], ["Mg", 0.305, 0.8759, 0.2484], ["Mg", 0.3186, 0.33, 0.5177], ["Mg", 0.422, 0.7435, 0.5373], ["Mg", 0.9352, 0.6357, 0.4205], ["Al", 0.0948, 0.6891, 0.2441], ["O", 0.6113, 0.6687, 0.8884], ["Al", 0.1716, 0.4031, 0.066], ["Mg", 0.794, 0.6551, 0.8923], ["Al", 0.2306, 0.0317, 0.8438], ["O", 0.3281, 0.6454, 0.7814], ["O", 0.8788, 0.9832, 0.4203], ["O", 0.972, 0.7279, 0.8588], ["O", 0.6835, 0.0394, 0.1563], ["Al", 0.044, 0.3981, 0.534], ["O", 0.348, 0.1298, 0.8242], ["O", 0.4475, 0.9271, 0.5735], ["O", 0.0619, 0.317, 0.67], ["O", 0.1027, 0.1414, 0.3641], ["Al", 0.6229, 0.8204, 0.9153], ["Mg", 0.1095, 0.3093, 0.3131], ["O", 0.2348, 0.5362, 0.0174], ["O", 0.1131, 0.7337, 0.6468], ["O", 0.6896, 0.9384, 0.6407], ["Mg", 0.5733, 0.6389, 0.0563], ["Mg", 0.9275, 0.5469, 0.1691], ["Mg", 0.1651, 0.7697, 0.4893], ["Mg", 0.1636, 0.7336, 0.8072], ["O", 0.5723, 0.6483, 0.4493], ["Mg", 0.0631, 0.6179, 0.9675], ["O", 0.3098, 0.1759, 0.1539], ["O", 0.5177, 0.909, 0.836], ["O", 0.5869, 0.6513, 0.229], ["O", 0.3366, 0.0393, 0.356], ["Mg", 0.4914, 0.9341, 0.4048], ["O", 0.4877, 0.3158, 0.5049], ["Mg", 0.2365, 0.5227, 0.35], ["O", 0.0444, 0.7653, 0.3673], ["O", 0.3078, 0.3938, 0.6799], ["Mg", 0.8027, 0.9822, 0.0337], ["Mg", 0.2259, 0.5748, 0.6451], ["O", 0.6997, 0.3572, 0.8678], ["Mg", 0.503, 0.5967, 0.7715], ["Al", 0.5605, 0.3743, 0.9522], ["Mg", 0.37, 0.798, 0.8719], ["O", 0.8092, 0.5902, 0.7326], ["O", 0.8138, 0.6405, 0.2857], ["Mg", 0.0548, 0.8684, 0.0609], ["O", 0.5955, 0.4907, 0.6419], ["Al", 0.8183, 0.3422, 0.3501], ["O", 0.7973, 0.2372, 0.0519], ["O", 0.5409, 0.7323, 0.6681], ["O", 0.2297, 0.3906, 0.2068], ["O", 0.4531, 0.9657, 0.1878], ["O", 0.6515, 0.8634, 0.3184], ["O", 0.9512, 0.3283, 0.431], ["O", 0.7835, 0.5972, 0.058], ["O", 0.0073, 0.6925, 0.1166], ["Mg", 0.9772, 0.6311, 0.6996], ["O", 0.2071, 0.3253, 0.9322], ["O", 0.9394, 0.9136, 0.6929], ["O", 0.5603, 0.4462, 0.0899], ["Mg", 0.7216, 0.0958, 0.6865], ["Al", 0.5989, 0.9132, 0.178], ["Mg", 0.7304, 0.0301, 0.3378], ["O", 0.7914, 0.7288, 0.4949], ["Al", 0.2172, 0.0715, 0.4517], ["O", 0.2854, 0.6361, 0.4971], ["O", 0.5181, 0.227, 0.9836], ["O", 0.2871, 0.1651, 0.5567], ["O", 0.4163, 0.504, 0.3299], ["Mg", 0.2933, 0.4781, 0.8516], ["Mg", 0.5496, 0.4727, 0.4683], ["Al", 0.466, 0.6504, 0.3249], ["O", 0.1776, 0.3921, 0.4505], ["Mg", 0.8182, 0.7485, 0.1404], ["O", 0.059, 0.5484, 0.2954], ["Al", 0.5529, 0.8848, 0.6787], ["Al", 0.4163, 0.111, 0.2427], ["Al", 0.9863, 0.1879, 0.7134], ["O", 0.0103, 0.4351, 0.0336], ["O", 0.7205, 0.0977, 0.8654], ["O", 0.4051, 0.7899, 0.3639], ["Mg", 0.6338, 0.1977, 0.1207], ["Al", 0.7824, 0.2295, 0.9016], ["Mg", 0.8342, 0.8893, 0.5562], ["O", 0.1082, 0.5406, 0.8047], ["Mg", 0.3248, 0.1929, 0.9874], ["O", 0.1925, 0.0608, 0.9873], ["O", 0.1824, 0.7603, 0.9767], ["Mg", 0.9247, 0.1451, 0.4493], ["Mg", 0.7324, 0.4459, 0.7322], ["O", 0.5607, 0.1795, 0.6926], ["Al", 0.2814, 0.6758, 0.0631], ["Mg", 0.9916, 0.9211, 0.3046], ["O", 0.5146, 0.2341, 0.2433], ["O", 0.4196, 0.7237, 0.0231], ["Mg", 0.4675, 0.1133, 0.5598], ["Mg", 0.2426, 0.2308, 0.7132], ["O", 0.7716, 0.8443, 0.8883], ["O", 0.777, 0.1975, 0.3503], ["Mg", 0.6937, 0.5075, 0.2067], ["Mg", 0.6022, 0.244, 0.3913], ["Mg", 0.161, 0.0949, 0.1743], ["O", 0.8947, 0.8989, 0.1577], ["O", 0.0399, 0.2167, 0.1199], ["O", 0.1414, 0.9267, 0.2026], ["Mg", 0.4932, 0.3488, 0.6856], ["O", 0.5747, 0.0795, 0.4214]]}, "run_times": ["r²SCAN and HSE06 on the channel's crystal in our DFT code (8 atoms): 8 s on 16 vCPUs (Intel Xeon).", "melt, quench and vibrations of the glass with PET-MAD, 6 runs (129 atoms): 3,215 to 3,412 s each on 4 vCPUs (AMD EPYC).", "r²SCAN relaxation of the glass in our DFT code, 6 runs (129 atoms): 93 to 545 s each on 16 vCPUs (AMD EPYC, Intel Xeon).", "levels of the glass in our DFT code, once with HSE06 and twice with dielectric-dependent PBE0, 6 runs (129 atoms): 276 to 616 s each on 16 vCPUs (AMD EPYC, Intel Xeon).", "melt and quench of the insulator on the channel with PET-MAD, 10 runs (296 atoms): 680 to 1,750 s each on 16 vCPUs (AMD EPYC, Intel Xeon).", "r²SCAN relaxation of the stack in our DFT code, 10 runs (392 atoms): 143 to 506 s each on 16 vCPUs (AMD EPYC, Intel Xeon)."]}